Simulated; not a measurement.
{"film": "amorphous In–Ga–Zn oxide (In:Ga:Zn = 4:2:3)", "defect": "one added Cl", "series": "Added Cl atoms in amorphous In–Ga–Zn oxide (In:Ga:Zn = 4:2:3), from site to site", "method": "Plane-wave PAW DFT in our DFT code, at the one k-point (¼, ¼, ¼) and at the film's own fixed lattice. r²SCAN found the structures, with the middle of a smooth cutoff at 330 eV in the searches and then at 540 eV. HSE06, DD-PBE0 and HISS are single points at those structures, at 510 eV. DD-PBE0 has 1/ε∞ = 0.267 of exact exchange, by the film's calculated ε∞, and HISS is a double range-separated hybrid. An even number of electrons was relaxed without spin, and then tested for a lower magnetic state in r²SCAN, but not in the hybrids. \"HSE06, relaxed\" is no single point, but has each structure converged again in HSE06. At each charge DFT relaxed starting structures about the site. Where a first round of those gave a form of the wanted sort, with an even number of electrons, a learned potential proposed more. The lowest form of that sort was taken, which needn't be the lowest in the cell. Where hops were searched, it then settled, step by step, into any lower minimum that it reaches with its charge kept, either over less than 0.2 eV or, if that minimum is no hop away, by a way no higher than its lowest hop. The film wasn't annealed about it. Only the ion Cl⁻ was searched, between the film's atoms or in the place of an O that it pushes out. The first starts lay within about 3.5 Å of the chosen O, and were followed wherever they relaxed to. A formation energy has the Fermi level at the same method's conduction edge, counts Cl from ½Cl₂ at rest, and has Kumagai and Oba's correction for a charge's images. The edges are from a 2×2×2 mesh through Γ. Electrons that spread over more than a quarter of the atoms are the band's, and give no value. Atoms' charges and spins, lengths and harmonic wavenumbers are r²SCAN's, the last with all but the defect's own atoms held. A free energy adds the ideal gases, those atoms' modes and an O₂'s spin states, less the chosen O's three modes for each O of the film that those atoms include or replace, and no other change in the film's vibrations or edges. To see whether the glass itself had relaxed, each of r²SCAN's forms was undone and relaxed, which can miss a gain. A form one hop away wasn't, and may include one. It's the end of a hop that was recorded, and others may end lower. In, Ga and Zn count as bonded to O, F or N within 2.65, 2.35 and 2.5 Å, and to Cl within 0.35 more. Two anions are bonded within 2.1 Å, or 2.3 with Cl. A metal's count of O leaves out an added O₂. Its bond to O is broken or made if it passes that length by 0.15 Å on both sides. Coordinates are in Å from the middle of the defect's anions, or from the O that has most of a lone hole, as are a form's distances to the chosen site and to other forms. The film's change leaves out any atom that is added or taken out, with its bonds.", "film's_making": "The film is modelled by 6 cubic, periodic and stoichiometric cells of 168 atoms, with no surface and no hydrogen of their own. A learned potential cooled each from a melt, at 10 K/ps from 1,900 to 700 K, at no pressure. 2 more of this film's cells were dropped for beginning to crystallise. r²SCAN relaxed the cells to zero pressure, though a cube keeps a shear stress of about 1 GPa, and aged them: it put a vacancy (neutral, and +2) or a proton at each O, or a hydride beside each metal atom, relaxed, undid that and relaxed again, and kept any form that was over 0.04 eV lower with no O–O or metal–metal bond. A wider search can still find lower ones. A sputtered or ALD film isn't made so, and its structure may differ.", "known_errors": "At 30 sites of ten such defects in three compositions, r²SCAN's search was repeated with up to twice the starts and other random shakes. Of their 55 forms, 51 kept their energy within 0.05 eV. The other four differed by 0.3 to 0.5 eV (20 to 35% of r²SCAN's mean gap), two each way, so a search can miss a lower form. In cells four times as large, relaxed again in r²SCAN at the lower cutoff and with no new search, 55 formation energies moved by 0.13 eV, and 39 levels by 0.12 (root mean squares; both about 9% of that gap). Those of charged added O, of two holes and of two trapped electrons moved by up to 0.5. At the same structures, 16 r²SCAN levels differed in VASP by 0.04 eV, and 47 formation energies by 0.08 (root mean squares; 3 and 6% of that gap).", "lab_check": "No energy or level of this defect in an amorphous film was compared with a measurement, so those and their trends with composition are unchecked. In crystals, the enthalpies of making ZnCl₂, GaCl₃ and InCl₃ from their metals' oxides and Cl₂, with O₂ given off, were compared with measured ones, at 298 K and with r²SCAN's harmonic modes. HSE06's were 0.06 eV off for each Cl (a root mean square; 25% of these small enthalpies), within our bar of 0.2 eV, r²SCAN's 28%, DD-PBE0's 24% and HISS's 9%. HSE06's changes between metals were off by 12% of the measured changes, within our bar of 50%. None has dispersion, which would lower these open crystals, so errors may cancel there. HSE06's gap of amorphous InGaZnO₄ is 21% under measured ones, and DD-PBE0's and HISS's are 8 to 9% over.", "cell": {"atoms": "In32 Ga16 Zn24 O96", "side_Å": 12.91, "film's_density_g/cm³": 6.04}, "site": "cell 5, site 72, an O that was chosen at random, apart from its cell's others", "cell's_gap_eV": {"r²SCAN": 1.12, "HSE06": 2.2, "DD-PBE0": 3.06, "HISS": 3.15, "HSE06, relaxed": 2.27}, "calculated_static_permittivity_in_the_correction": 13.1, "charges": [{"charge": "−1", "starting_structures": "45", "it_is": "a chloride ion", "its_anions": [{"atom": "Cl", "its_metals_(and_how_many_O_each_has)": "Zn at 2.56 Å (4 O), In at 2.60 Å (5 O), Zn at 2.82 Å (4 O), In at 2.98 Å (6 O)", "Bader_charge_e": -0.69}], "from_the_chosen_site_Å": 2.09, "film's_change": {"furthest_move": "O by 1.61 Å", "move_over_0.5_Å": "5 O, 1 In and 1 Zn", "bonds_broken": "4 In–O and 1 Zn–O", "bonds_made": "2 In–O, 3 Ga–O and 2 Zn–O"}, "atoms_within_3.5_Å_xyz": "Cl 0.00 0.00 0.00; Zn -2.45 -0.30 0.69; In 0.87 1.92 -1.52; O 1.61 0.40 2.24; Zn -0.63 -1.00 -2.56; O -0.31 -2.57 -1.48; In 1.31 -2.68 0.02; O -0.45 0.91 -2.83; O -2.96 0.26 -1.03; O -1.84 -0.29 2.55; In -0.18 0.95 3.04; O 2.15 -1.77 -1.64; O -0.99 2.53 1.97; O 1.72 2.90 0.29; O -0.70 3.22 -0.83; O 0.32 -2.69 2.13", "its_own_atoms'_wavenumbers_cm⁻¹": [221, 197, 161], "formation_energy_eV": {"r²SCAN": -0.24, "HSE06": -0.2, "DD-PBE0": -0.62, "HISS": -0.85, "HSE06, relaxed": -0.24}, "of_which_the_images'_correction_in_r²SCAN_eV": 0.13, "to_add_for_a_free_energy_eV": {"against": "1 bar of Cl₂"}}], "notes": ["At charge −1, the film doesn't go back once the defect is undone, but in r²SCAN stays 0.51 eV over where it began."], "note_on_the_runs": "A run of rough relaxations has up to four, with the time of all and the steps of the longest.", "run_times": ["rough r²SCAN relaxations of a search, in our DFT code, 14 runs (168 to 169 atoms): 215 to 1,732 s each on 4 vCPUs (AMD EPYC, Intel Xeon).", "relaxations with a learned potential, and not DFT (169 atoms): 7 s on one shared H100.", "r²SCAN relaxation and single point, in our DFT code, 3 runs (168 to 169 atoms): 177 to 462 s each on 8 vCPUs (AMD EPYC, Intel Xeon).", "single points in HSE06, DD-PBE0, HISS, with the search for lower states, in our DFT code (169 atoms): 44 s on one H100.", "HSE06 relaxation and single point, in our DFT code (169 atoms): 23 s on one H100.", "r²SCAN force constants by finite differences, in our DFT code, 2 runs (168 to 169 atoms): 240 to 379 s each on 8 vCPUs (AMD EPYC, Intel Xeon).", "the molecule Cl₂ in each method, with its modes, in our DFT code (2 atoms): 168 s on 8 vCPUs (AMD EPYC).", "rough r²SCAN relaxations of a search, in our DFT code (168 atoms): 48 s on 8 vCPUs (AMD EPYC).", "single points in HSE06, DD-PBE0, HISS, with the search for lower states, in our DFT code (168 atoms): 76 s on one H200.", "HSE06 relaxation and single point, in our DFT code (168 atoms): 23 s on one H200.", "single points in r²SCAN, HSE06, DD-PBE0, HISS, with the search for lower states, in our DFT code (168 atoms): 124 s on one H200.", "single points in HSE06, with the search for lower states, in our DFT code (168 atoms): 43 s on one H200."]}